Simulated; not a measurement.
{"formula": "Zn2FeSbO6", "space_group": "R3", "property": "Mössbauer parameters", "of": {"nucleus": "121Sb"}, "method": {"name": "r²SCAN", "program": "dft", "known_error": "In our tests its isomer shifts missed 16 measured ones by 0.5 mm/s on average, and its quadrupole couplings missed 83 measured ones of various elements, three of them Sb's, by 10% in the median."}, "notes": ["Those differ slightly, which adds to the error of any difference between the runs, and can by itself fail a check.", "The parameters are for atoms at rest. Velocities are for the γ ray of 37.13 keV. They are calculated without the U, on the structure and in the magnetic order that r²SCAN+U gave. The coupling is eQVzz, for the ground level's tabulated quadrupole moment Q of −543 mb (Stone, IAEA, INDC(NDS)-0833, 2021).", "The hyperfine field rests on the calculated magnetic order, leaves out its orbital and dipolar parts, and isn't given as a value. At Sb in Pd₂MnSb it was 15% too large (Phys. Rev. C 13, OSTI 7362589).", "The isomer shift is against InSb, from the density at the nucleus by a straight line that is fitted to the measured shifts of 16 sites. In our tests that line put InSb itself at +0.47 mm/s, and not at zero. How well it ranks similar crystals hasn't been tested.", "Spin–orbit coupling is left out, which can move the gradients at and beside Sb. In our tests it moved some heavy elements' by next to nothing, and Bi's in Bi₂Se₃ by over half.", "The gradients are those of the magnetic state, whose order, uneven filling of the orbitals or slight distortion can give a site a gradient or an asymmetry that the structure's symmetry forbids.", "The remaining notes are on the crystal's structure and ground state.", "In our tests on oxides, the gap in r²SCAN with a U missed measured ones by 0.5 eV on average, and was about as often too wide as too narrow.", "r²SCAN+U can choose the wrong magnetic order, or give one to a crystal that really has none."], "structure": {"cell": {"a": 5.177, "c": 13.759}, "sites": [["Zn", "3a", 0, 0, 0], ["Zn", "3a", 0, 0, 0.4954], ["Fe", "3a", 0, 0, 0.2184], ["Sb", "3a", 0, 0, 0.7135], ["O", "9b", 0.0396, 0.3468, 0.7857], ["O", "9b", 0.0425, 0.6872, 0.2874]], "relaxed_in": "r²SCAN+U (U = 2.5 eV on Fe)", "starting_structure": "a calculated one from the Alexandria database"}, "values": {"sites": {"Sb": {"isomer_shift_mm_per_s": 7.75, "quadrupole_coupling_mm_per_s": -0.33, "Vzz_1e21_V_per_m2": 0.75, "asymmetry": 0.02, "Vzz_axis": "along c", "contact_hyperfine_field_T": null}}}, "ground_state": {"method": "r²SCAN+U", "program": "dft", "energy_above_hull_meV_per_atom": 21, "magnetic_order": "antiferromagnetic"}, "notes_on_the_results": {"notes": ["At Sb the calculation gives a contact hyperfine field of size 8.0 T.", "By Löwdin's projections, Sb's valence shell holds 1.01 s and 1.81 p electrons, of which the p orbital along the axis of Vzz holds 0.61 electrons, and the two across it 0.60 each on average. These counts move charge from anions to cations, so they compare only between sites with like neighbours, and to about 0.03 electron. In our tests an imbalance of under 0.2 electron followed the gradient poorly. In a few test crystals an s electron was worth about −19 mm/s of shift, and a p electron +1."]}, "run_times": {"this_property": ["r²SCAN single point, 2 runs (20 atoms, spin-polarised): 14 s (48 k-points) and 31 s (192 k-points) on 16 vCPUs (AMD EPYC).", "r²SCAN single point with electric field gradients (20 atoms, 192 k-points, spin-polarised): 46 s on 16 vCPUs (AMD EPYC).", "r²SCAN single point (20 atoms, 192 k-points, spin-polarised): 52 s on 16 vCPUs (AMD EPYC).", "Together these used 38 vCPU-minutes."]}}